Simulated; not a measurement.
{"step": "IrF* → Ir* + F*", "covered_by": "C*, 4 in the cell, or 3.9 a nm²", "face": "Ir(111)", "about": "Part of a network of reactions for the thermal atomic layer deposition of Ir on itself. The slab was cut from the crystal at rev-vdW-DF2's lattice (a = 3.859 Å), and is 11.1 Å thick, with its lowest 67% of atoms held. In rev-vdW-DF2's tests of this slab with Cl, CO and an adatom, a finer k-mesh than the energies' moved an energy of adsorption by up to 0.02 eV (1.0%), a wider cell (where the site was the same) by 0.05 eV (2.3%), and more held layers by 0.06 eV (2.9%), where the percentages are of those energies' mean size.", "method": "Plane-wave PAW DFT in our DFT code. rev-vdW-DF2 made the structures and vibrations, from starts that learned potentials proposed, and r²SCAN+rVV10, optB88-vdW and RPBE are single points on those structures. optB88-vdW is close kin to rev-vdW-DF2, so their agreement shows little. RPBE has no dispersion, so it binds large fragments too weakly, to the slab and to each other. A star marks what is adsorbed. Energies are electronic, with no zero-point energy unless they say so. PET-MAD ran with D3 dispersion. The slab is Ir96, with its lowest 64 atoms held, in a cell of 1.03 nm² by 27.5 Å, with a dipole correction. Its k-mesh is 2×2 shifted for structures and 3×3 shifted for energies, which are extrapolated from a Gaussian smearing of 0.2 eV. Each energy had a search for lower electronic states. rev-vdW-DF2's also tested for a magnet, and the other methods have spin only where it found one. In a bond or a structure the slab's atoms are marked (s) and the layer's (l), and z is from the slab's highest atom under the layer alone. Atoms count as bonded within 1.22 times the sum of their covalent radii plus 0.1 Å, and hollows of different stacking aren't told apart. Wavenumbers are with the slab held still, so by the reduced mass the stretch of a bond to one of its atoms is too low, by up to about half where that atom is much the lighter. The layer is held still too, so the stretch of a heavy atom's bond to one of its light atoms can be several times too low. The layer's copies are spectators, and whatever the equation names is added to them. Every structure has that same count, which stay whole on the slab but are arranged anew, and its energy is taken against the layer alone, as its own search arranged it, which needn't be the lowest way. What is added can squeeze the spectators into the rest of a small cell, which can cost more than on a wide face at this coverage. Only a metal atom that is added, bare or in a complex, may bond to spectators, and not if one of its ligands is their like. Any other bond to one counts as another species, and so as another step. Whether such a layer would form, or last at a process's temperature, isn't tested here. Each reactant and product is at its lowest found, in a cell of its own with the whole layer.", "the_layer_alone_in_rev-vdW-DF2": {"copies_by_their_bonds": {"C to 3 Ir": 4}}, "search": "The learned potential PET-MAD began 18 scans and 40 guesses with the bonds half made, tried tops in 64 further arrangements of the spectators, and refined the lowest. DFT tried 3 of its lowest paths, and a lower one may exist. Moves between sites, of the spectators too, are taken to be faster than the step.", "known_errors": ["Against 15 barriers of small molecules on Ru, Rh, Ir and NiAl, derived from measurements (three are those of functionals that match molecular beams, one of them RPBE), the mean absolute error was 0.41 eV (46% of the mean size) in rev-vdW-DF2, 0.50 (55%) in r²SCAN+rVV10, 0.35 (39%) in optB88-vdW and 0.16 (18%) in RPBE. On average rev-vdW-DF2 put the 7 from the gas 0.56 eV (77%) too low, the 5 splittings on the surface 0.29 eV (31%) too low and the 3 recombinations 0.28 eV (22%) too high. In rev-vdW-DF2, 29 differences between them of over 0.2 eV (0.87 on average) were 58% off, and 86% had the right sign. So rev-vdW-DF2 missed our pass mark (0.2 eV and 25%, with differences under 50% off and 85% right in sign). RPBE met it. Trends between faces are barely tested. No measured case had a halogen, a precursor or a large ligand, or was on Mo or a silicide.", "In all 26 whole reactions that were checked against tabulated enthalpies (of metal halides, carbonyls and RuO₄), all four methods put the way from the gaseous precursor to the film too far uphill, by a mean 1.6 to 1.9 eV a molecule (47% to 57% of the mean size). Their spread doesn't show this error, and how it's shared among the steps is unknown.", "That check is of clean faces. Among spectators only two values were checked, water's binding among O on Ru and CO's barrier to burning among O on Rh (with 0.44 of a layer, against the measured 0.5), and the mean absolute error was 0.18 eV (20% of the mean size) in rev-vdW-DF2, 0.33 (37%) in r²SCAN+rVV10, 0.18 (21%) in optB88-vdW and 0.27 (30%) in RPBE. These are too few for a pass.", "A lower arrangement may exist. A fragment that is no step's reactant has seldom had such a start.", "Of 161 random states and tops on covered faces, a search twice as long from another seed found one lower by over 0.1 eV for 29 (18%), by 1.12 eV at most, and only a higher one for 25. It found one for 1 of the 2 that had none.", "In 14 random cases with no spin in the narrower cells, VASP's r²SCAN+rVV10 gave the saddles' heights over their two ends within 0.008 eV of this program's on average (1.0% of their mean size), and 0.04 eV at worst."], "outcome": "The top is a saddle that was converged on DFT's forces, with a negative curvature along its mode. DFT relaxations from its two sides gave the structures before and after it. Those could stop at 0.05 eV/Å, so either may be a shelf and no true minimum.", "top_above_the_reactants_eV": {"covered": {"rev-vdW-DF2": 1.71, "r²SCAN+rVV10": 1.76, "optB88-vdW": 1.66, "RPBE": 1.88, "range": "0.22 eV, 13% of their mean size (0.10 eV without RPBE)"}, "clean": {"rev-vdW-DF2": 1.37, "r²SCAN+rVV10": 1.42, "optB88-vdW": 1.29, "RPBE": 1.5}}, "top_above_the_products_eV": {"covered": {"rev-vdW-DF2": 0.35, "r²SCAN+rVV10": 0.38, "optB88-vdW": 0.31, "RPBE": 0.36, "range": "0.07 eV, 20% of their mean size (0.07 eV without RPBE)"}, "clean": {"rev-vdW-DF2": -0.02, "r²SCAN+rVV10": -0.02, "optB88-vdW": -0.05, "RPBE": -0.01}}, "reaction_energy_eV": {"covered": {"rev-vdW-DF2": 1.37, "r²SCAN+rVV10": 1.38, "optB88-vdW": 1.34, "RPBE": 1.52, "range": "0.18 eV, 13% of their mean size (0.04 eV without RPBE)", "signs": "agree"}, "clean": {"rev-vdW-DF2": 1.38, "r²SCAN+rVV10": 1.44, "optB88-vdW": 1.34, "RPBE": 1.51}}, "rise_of_the_top_from_the_clean_face_eV": {"rev-vdW-DF2": 0.28, "r²SCAN+rVV10": 0.33, "optB88-vdW": 0.31, "RPBE": 0.28, "range": "0.05 eV, 17% of their mean size (0.05 eV without RPBE)", "signs": "agree"}, "rates": {"about": "By transition-state theory, at kT/h over the highest in free energy of the top and the two sides, with no tunnelling, diffusion or count of equivalent paths. Where two fragments meet, a constant is per site, and is to be multiplied by both coverages. The adsorbate's atoms vibrate harmonically on a rigid slab, with imaginary modes and those under 50 cm⁻¹ raised to that, which understates the entropy of what is loosely bound. They leave out the layer's own vibrations and the entropy of its arrangements.", "°C": [200, 300, 400], "forward": {"rev-vdW-DF2_zero_point_change_to_the_top_eV": -0.01, "rev-vdW-DF2_prefactor_over_the_top_at_300_°C_per_s": "1.0e+12", "log10_rate_constant_per_s": {"rev-vdW-DF2": [-6.1, -3.0, -0.7], "r²SCAN+rVV10": [-6.7, -3.4, -1.1], "optB88-vdW": [-5.5, -2.5, -0.3], "RPBE": [-7.9, -4.4, -2.0], "range": [2.4, 1.9, 1.7], "range_without_RPBE": [1.2, 0.9, 0.8]}}, "backward": {"rev-vdW-DF2_zero_point_change_to_the_top_eV": -0.01, "rev-vdW-DF2_prefactor_over_the_top_at_300_°C_per_s": "1.8e+12", "log10_rate_constant_per_s": {"rev-vdW-DF2": [8.7, 9.3, 9.7], "r²SCAN+rVV10": [8.3, 9.0, 9.5], "optB88-vdW": [9.0, 9.6, 10.0], "RPBE": [8.5, 9.2, 9.7], "range": [0.7, 0.6, 0.5], "range_without_RPBE": [0.7, 0.6, 0.5]}}}, "in_rev-vdW-DF2": {"apart": {"IrF*": "Ir to 3 Ir; Ir to a spectator's C", "Ir*": "Ir to 3 Ir; Ir to a spectator's C", "F*": "F to 1 Ir"}, "along_the_path": {"before": {"eV_against_the_top_on_the_structures_mesh": -1.49, "parting_Ir1–F2_Å": 1.88, "bonded": "Ir to 3 Ir; Ir to a spectator's C"}, "top": {"eV_against_the_top_on_the_structures_mesh": 0.0, "parting_Ir1–F2_Å": 3.26, "bonded": "Ir to 3 Ir; F to 1 Ir; Ir to a spectator's C"}, "after": {"eV_against_the_top_on_the_structures_mesh": -0.17, "parting_Ir1–F2_Å": 3.85, "bonded": "Ir to 3 Ir; F to 1 Ir; Ir to a spectator's C"}}, "at_the_top": {"bonds_to_the_slab_Å": {"Ir1–Ir(s)": [2.51, 2.55, 2.96], "F2–Ir(s)": [1.98]}, "bader_charge_e": -0.38, "bader_charges_e": {"Ir1": 0.21, "F2": -0.59}, "work_function_eV": {"the_layer_alone": 5.92, "with_it": 5.68}, "wavenumbers_cm-1": "73 101 116 142 188 458", "to_the_nearest_spectators_Å": ["Ir1–C(l) 1.89", "F2–C(l) 3.32", "F2–C(l) 3.34"], "structure_Å": "Ir1 0.00 0.00 2.00; F2 2.54 2.04 1.95; Ir(s) 1.39 -0.22 -0.08; Ir(s) -0.06 2.16 -0.03; Ir(s) -1.46 -0.11 -0.09; Ir(s) 2.65 2.14 -0.02; C(l) -0.95 -1.48 1.31; C(l) 2.69 5.24 1.08; C(l) 5.41 0.59 1.04"}}, "notes": ["Where a top lies below the reactants or the products, the barrier is only the rise to the higher of those."], "doubts": ["Some of these results are doubtful; see the notes after them."], "notes_on_the_results": {"doubts": ["On a rigid slab the saddle has no imaginary mode, so its lowest one is left out of the rates."]}, "run_times": ["a search for a fragment's layers with the learned potential PET-MAD (116 atoms): 1,825 s on 16 vCPUs (AMD EPYC).", "anneals by molecular dynamics, and relaxations with a learned potential, and not DFT (100 atoms): 67 s on one shared H100.", "relaxations with a learned potential, and not DFT (100 atoms): 1 s on one shared H100.", "rev-vdW-DF2 relaxation of a slab in our DFT code, 5 runs (100 atoms): 61 to 103 s each on 16 vCPUs (AMD EPYC).", "rev-vdW-DF2 single point on a slab in our DFT code, with a search for lower electronic states, 3 runs (100 to 102 atoms): 84 to 1,907 s each on 16 vCPUs (AMD EPYC, Intel Xeon).", "a search for a fragment's poses with the learned potential PET-MAD (98 atoms): 135 s on 16 vCPUs (AMD EPYC).", "a search for a step's saddles with the learned potential PET-MAD, 2 runs (98 to 102 atoms): 898 to 1,373 s each on 16 vCPUs (AMD EPYC).", "a search for a fragment's poses among spectators with the learned potential PET-MAD (102 atoms): 148 s on 16 vCPUs (Intel Xeon).", "rev-vdW-DF2 search for a saddle and its ends in our DFT code, with the learned potential PET-MAD choosing the steps (102 atoms): 1,608 s on 16 vCPUs (AMD EPYC).", "r²SCAN+rVV10 single point on a slab in our DFT code, with a search for lower electronic states, 2 runs (100 to 102 atoms): 222 to 346 s each on 16 vCPUs (AMD EPYC).", "optB88-vdW single point on a slab in our DFT code, with a search for lower electronic states, 2 runs (100 to 102 atoms): 59 to 238 s each on 16 vCPUs (AMD EPYC, Intel Xeon).", "RPBE single point on a slab in our DFT code, with a search for lower electronic states, 2 runs (100 to 102 atoms): 48 to 133 s each on 16 vCPUs (AMD EPYC, Intel Xeon).", "rev-vdW-DF2 force constants of an adsorbate by finite differences in our DFT code (102 atoms): 331 s on 16 vCPUs (AMD EPYC)."]}